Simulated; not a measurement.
{"formula": "MnB2", "space_group": "P6/mmm", "property": "relaxed structure and ground state", "method": {"name": "LAK", "program": "VASP 6.6.1", "in_general": "The crystal is relaxed with density functional theory in VASP, a plane-wave PAW code, using LAK, a meta-GGA functional, with spin. DFT starts from a learned potential's guess (PET-MAD or PET-OMat) where that lies near the starting structure, and from the starting structure too where the guess goes far. A few collinear magnetic orders are tried wherever a moment survives, and the relaxation keeps the starting symmetry unless such an order lowers it. All this is at 0 K, for perfectly ordered crystals, without zero-point energy, spin–orbit coupling, a Hubbard U or long-range dispersion forces. VASP gives the energies, forces and stresses, and our own optimiser moves the atoms and the cell, with the stress corrected for the finite cutoff."}, "structure": {"cell": {"a": 3.023, "c": 3.117}, "sites": [["Mn", "1a", 0, 0, 0], ["B", "2d", "1/3", "2/3", 0.5]], "relaxed_in": "LAK", "starting_structure": "a measured one from the Crystallography Open Database", "before_relaxation": {"space_group": "P6/mmm", "cell": {"a": 3.007, "c": 3.037}, "sites": [["Mn", "1a", 0, 0, 0], ["B", "2d", "1/3", "2/3", 0.5]]}}, "values": {"volume_Å3_per_atom": 8.22, "density_g_per_cm3": 5.16, "formation_energy_eV_per_atom": -0.284, "band_gap_eV": 0.0, "magnetic_order": "antiferromagnetic", "net_spin_moment_μB_per_formula_unit": 0.0, "largest_atomic_spin_moment_μB": 3.22}, "measured": ["Measured at an unlisted temperature: a = 3.007 Å and c = 3.037 Å (Acta Chemica Scandinavica, 1960; COD 9015638). The relaxed volume is 3.7% larger."], "notes_on_the_results": {"notes": ["Relaxed MnB₂: space group P6/mmm, 3 atoms in the primitive cell, 8.22 Å³ per atom, 5.16 g/cm³", "Neighbours: Mn has 12 B at 2.34 Å and 6 Mn at 3.02 Å. B has 3 B at 1.75 Å and 6 Mn at 2.34 Å.", "Formation energy: −0.284 eV per atom, from antiferromagnetic δ-Mn (space group Im-3m, not its usual form) and α-rhombohedral B (space group R-3m).", "Magnetism: antiferromagnetic, with no net moment. Spins are parallel out to 3.02 Å, and opposed in all of the Mn–Mn pairs at 3.12 Å and in all at 4.34 Å. The spins form alternating (001) layers, 3.1 Å apart. The moments within atomic spheres, whose radii are about 0.4 of each atom's shortest bond and so grow with it, are Mn ±3.22 μB.", "This is the lowest state found from eight collinear starts. On the structure relaxed from parallel spins, rougher runs with fewer k-points give the states these energies in meV per Mn, by the share of Mn–Mn pairs that are opposed: this order (none at 3.00 Å, all at 3.21 Å and none at 5.20 Å), −153; none at 3.00 Å, half at 3.21 Å and none at 5.20 Å, −48; 1/3 at 3.00 Å, all at 3.21 Å and 2/3 at 5.20 Å, −48; parallel, 0. With each relaxed and with the full k-points, this state lies 175 meV per Mn below parallel spins. The list leaves out further states, from +78 up.", "Band gap (LAK): none, as the valence and conduction bands overlap, by at least 0.60 eV. The density of states at the Fermi level, averaged over about 0.1 eV, is 0.06 per eV per atom."]}, "run_times": {"this_calculation": ["VASP, LAK single point, 13 runs (spin-polarised): from 15 s (3 atoms, 252 k-points, light settings) to 5.2 min (12 atoms, 360 k-points, light settings) on 4 vCPUs (AMD EPYC), summing to 27 min.", "The learned potential PET-OMat, finite-difference Hessian to precondition DFT's relaxation, 5 runs: from 7 s (3 atoms) to 9 s (6 atoms) on 4 vCPUs (AMD EPYC), summing to 41 s.", "VASP, LAK relaxation, 3 runs (spin-polarised): from 98 s (3 atoms, 900 k-points, 3 steps) to 3.6 min (6 atoms, 500 k-points, 4 steps) on 4 vCPUs (AMD EPYC), summing to 8.5 min.", "VASP, LAK relaxation, 2 runs (spin-polarised): 3.2 min (3 atoms, 5,100 k-points, 3 steps) and 4.7 min (6 atoms, 360 k-points, 5 steps) on 16 vCPUs.", "VASP, LAK single point with band energies (6 atoms, 1,183 k-points, bands at 809 k-points, spin-polarised): 6.3 min on 16 vCPUs (AMD EPYC).", "Together these used 6.2 vCPU-hours."]}}